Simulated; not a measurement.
{"formula": "Y2MgVO6", "space_group": "P2_1/c", "property": "surface energy and band edges", "of": {"face": "(0 1 0)", "termination": "2 O, with Y at 0.72 Å beneath it as cut"}, "method": {"name": "r²SCAN+U (U = 1 eV on V) on a slab, with HSE06 for the band edges that are marked so", "program": "dft", "known_error": "Magnets with a gap are untested, and on ten faces of other crystals ionisation energies were on average 0.8 eV too low in r²SCAN and 0.4 eV off in HSE06, and up to 1.7 and 1.1 too low. No slab in those tests had a U."}, "notes": ["The slab was started in the crystal's magnetic order, and no other was tried at the face.", "The band edges are the crystal's own, and leave out the face's states in the gap.", "The moments are sizes, for each element's outermost atoms, however deep those lie. Each is within a sphere whose radius is about 0.4 of its atom's shortest bond, so a change in that bond at the face changes the value by that alone.", "The cut breaks 15.2 Y–O (2.32 to 2.48 Å), 5.1 Mg–O (2.07 Å) and 5.1 V–O (1.99 Å) bonds per nm², for the two new faces together.", "In the slab's middle, the orbitals that have a U started from the crystal's own filling. Near its faces they went on from a thinner slab's, which had started from that too. The free atoms were slightly shaken. The outer ions' other fillings weren't searched, and one may lie lower.", "The slab is bare and stoichiometric. A learned potential (PET-OMat) chose its cut and starting positions, from which r²SCAN+U relaxed it, with its middle held. A reconstruction may have been missed.", "The remaining notes are on the crystal's structure and ground state.", "r²SCAN+U can choose the wrong magnetic order, or give one to a crystal that really has none.", "A U can give moments to a compound with one d electron that really has none, as it does the metal SrVO₃, and VO₂, whose ions really pair."], "caution": "Some of these results are doubtful; see the notes after them.", "values": {"surface_energy_J_per_m2": 1.42, "ionisation_energy_eV": 5.36, "electron_affinity_eV": 4.01, "ionisation_energy_hse06_eV": 6.44, "electron_affinity_hse06_eV": 3.46, "gap_at_face_eV": 0.96, "filled_surface_states_above_valence_top_eV": 0.39, "tensile_surface_stress_averaged_over_directions_N_per_m": 0.6, "outer_atoms_move_out_from_slab_middle_A": {"O": -0.24}, "moment_within_spheres_of_topmost_atoms_μB": {"V": 0.72}, "their_moment_within_spheres_in_the_crystal_μB": {"V": 0.77}}, "structure": {"cell": {"a": 5.282, "b": 5.609, "c": 9.129, "beta": 124.96}, "sites": [["Y", "4e", 0.2265, 0.0688, 0.7482], ["Mg", "2a", 0, 0, 0], ["V", "2d", 0.5, 0, 0.5], ["O", "4e", 0.1455, 0.1906, 0.4463], ["O", "4e", 0.2529, 0.7036, 0.4398], ["O", "4e", 0.3708, 0.0366, 0.2623]], "relaxed_in": "r²SCAN+U (U = 1 eV on V)", "starting_structure": "a calculated one from the Alexandria database", "slab": {"atoms": 80, "thickness_A": 22.4, "surface_cell": {"a": 5.28, "b": 7.48, "gamma": 89.6}}}, "ground_state": {"method": "r²SCAN+U", "program": "dft", "energy_above_hull_meV_per_atom": 5, "magnetic_order": "antiferromagnetic"}, "notes_on_the_results": {"notes": ["Those differ slightly, which adds to the error of any difference between the runs, and can by itself fail a check.", "In HSE06 the crystal and the slab may have their open shells in different states, so its band edges are less sure."]}, "run_times": {"this_property": ["The learned potential PET-OMat, first guess at the structure, which DFT may not use (40 atoms): 9 s on 4 vCPUs (Intel Xeon).", "The learned potential PET-OMat, screening and relaxations of candidate slabs, 4 runs: from 94 s (at most 96 atoms, 1 face) to 14 min (at most 200 atoms, 10 faces) on 16 vCPUs (AMD EPYC), summing to 22 min.", "r²SCAN+U relaxation in a fixed cell, 11 runs (spin-polarised): from 81 s (40 atoms, 32 k-points, 6 steps) to 18 min (120 atoms, 10 k-points, cell with vacuum, 8 steps) on 16 vCPUs, summing to 70 min.", "r²SCAN+U relaxation in a fixed cell (240 atoms, 4 k-points, spin-polarised, cell with vacuum, 6 steps): 12 min on 32 vCPUs (AMD EPYC).", "r²SCAN+U single point, 19 runs (spin-polarised): from 34 s (40 atoms, 32 k-points) to 9.8 min (40 atoms, 495 k-points) on 16 vCPUs, summing to 59 min.", "r²SCAN+U single point with band energies, 5 runs (spin-polarised): from 22 s (40 atoms, 16 k-points, bands at 1 k-point) to 20 min (240 atoms, 4 k-points, bands at 14 k-points, cell with vacuum) on 16 vCPUs, summing to 47 min.", "HSE06 single point with band energies (40 atoms, 16 k-points, bands at 5 k-points, spin-polarised): 3.0 min on 16 vCPUs (AMD EPYC).", "HSE06 single point, with its SCF unconverged (160 atoms, 1 k-point, spin-polarised, cell with vacuum): 9.9 min on 32 vCPUs (Intel Xeon).", "HSE06 single point, 3 runs (spin-polarised, cell with vacuum): from 29 min (160 atoms, 1 k-point) to 3.3 h (80 atoms, 8 k-points) on 32 vCPUs (AMD EPYC), summing to 6.2 h.", "HSE06 single point (40 atoms, 12 k-points, spin-polarised, cell with vacuum): 50 min on 16 vCPUs (Intel Xeon).", "r²SCAN+U single point, with its SCF unconverged, 2 runs (120 atoms, spin-polarised, cell with vacuum): 19 min (8 k-points) and 5.0 h (55 k-points) on 32 vCPUs.", "r²SCAN+U single point, 2 runs (120 atoms, spin-polarised, cell with vacuum): 2.0 h (8 k-points) and 4.5 h (55 k-points) on 32 vCPUs (Intel Xeon).", "r²SCAN+U single point, out of memory (120 atoms, 55 k-points, spin-polarised, cell with vacuum): 39 s on 32 vCPUs (Intel Xeon).", "Together these used 655 vCPU-hours.", "These runs were for 4 cuts of its faces together."]}}